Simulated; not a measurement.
{"formula": "Ba6AsP2N", "space_group": "P2_1/c", "property": "orbital make-up of the electronic states", "method": {"name": "r²SCAN+rVV10, with Löwdin's projections of the states", "program": "our DFT code", "known_error": "In our tests on 61 crystals, our DFT code and VASP agreed within 0.05 eV on a centre and 1 point on a share nine times in ten, but another choice of orbitals often changes a share by 10 to 60% of itself, and typically moves a centre by 0.1 eV, or by 0.3 for an early metal's d and 0.7 for a metal's p."}, "notes": ["Our DFT code projects the states on free atoms' orbitals, made orthogonal by Löwdin's method, and our own script averages over energy, so counts and shares are approximate.", "A shell's centre is the mean energy of the middle 80% of its filled states, over all its element's atoms, and its marks are the means around their 10% and 90% points. Its count includes its share of the bonds, so a formally empty shell has one too.", "What a shell has below the lowest energy that is counted, as in the 2s bands of N, O and F, is left out, so its count can be short.", "Energies are from the valence-band top, and states are counted down to −12 eV, or −17 for Ba 5p and As 4s. A shell may have gaps between its marks, so its centre is a mean and needn't be a level. Weight in a distant band can pull a mark far out, and the centre too.", "The shares of the highest filled and the lowest empty state are means over any states that are degenerate with them. Those within 0.3 eV can differ, since a flatter band nearby can outweigh that state.", "The rest of the states lies in shells that aren't named, such as most elements' outer s, or in no orbital, as between the atoms. At the lowest empty state it is so large that the named shells are a poor description. Most metals' empty p shells aren't projected on, so their neighbours' counts and shares take in part of that weight.", "The empty d shell of Ba is projected on for the shares, and not for the counts.", "The d shell of Ba is wide enough to take in part of the neighbours' states, so its weight in the filled states can be too high.", "These states are calculated without spin–orbit coupling, which would split Ba 5p."], "caution": "The crystal's structure or ground state is in some doubt; see the notes after the results.", "structure": {"cell": {"a": 7.65, "b": 8.227, "c": 13.309, "beta": 124.54}, "sites": [["Ba", "4e", 0.1355, 0.067, 0.2702], ["Ba", "4e", 0.2723, 0.6701, 0.0636], ["Ba", "4e", 0.4055, 0.2031, 0.072], ["As", "2a", 0, 0, 0], ["P", "4e", 0.2778, 0.0778, 0.7503], ["N", "2d", 0.5, 0, 0.5]], "relaxed_in": "r²SCAN+rVV10", "starting_structure": "a calculated one from the Alexandria database"}, "values": {"filled_shells": {"Ba 5p": {"electrons_per_atom": 6.0, "centre_eV": -13.13, "lower_mark_eV": -13.7, "upper_mark_eV": -12.4}, "As 4s": {"electrons_per_atom": 1.8, "centre_eV": -8.68, "lower_mark_eV": -10.6, "upper_mark_eV": -8.6}, "As 4p": {"electrons_per_atom": 4.8, "centre_eV": -0.78, "lower_mark_eV": -1.6, "upper_mark_eV": -0.2}, "P 3p": {"electrons_per_atom": 4.8, "centre_eV": -1.07, "lower_mark_eV": -1.7, "upper_mark_eV": -0.6}, "N 2p": {"electrons_per_atom": 4.8, "centre_eV": -0.81, "lower_mark_eV": -1.5, "upper_mark_eV": -0.2}}, "shares_within_0.3_eV_of_the_valence_band_top_percent": {"As 4p": 36, "N 2p": 30, "Ba 5d": 18, "P 3p": 9, "the rest": 7}, "shares_within_0.3_eV_of_the_conduction_band_bottom_percent": {"Ba 5d": 49, "P 3p": 7, "As 4s": 2, "As 4p": 2, "N 2p": 1, "the rest": 39}, "shares_of_the_highest_filled_state_percent": {"As 4p": 41, "N 2p": 40, "Ba 5d": 9, "the rest": 9}, "shares_of_the_lowest_empty_state_percent": {"Ba 5d": 36, "P 3p": 6, "As 4s": 3, "the rest": 54}}, "ground_state": {"method": "r²SCAN+rVV10", "program": "our DFT code", "energy_above_hull_meV_per_atom": 80, "magnetic_order": "none"}, "notes_on_the_results": {"notes": ["The highest energy at which Ba 5p holds most of the states is −12.61 eV, and the next band begins 1.60 eV above that.", "The remaining notes are on the crystal's structure and ground state.", "At its size, the gap in r²SCAN+rVV10 is typically 20 to 40% too narrow, by our tests, and can be under half the real one."]}, "run_times": {"this_property": ["Our DFT code, r²SCAN+rVV10 single point with density of states, 2 runs (20 atoms, 48 k-points, 280-point k-mesh for the density of states): 66 to 71 s each on 16 vCPUs (AMD EPYC).", "Of these, the runs added for the analysis of the shells (methods run: r²SCAN+rVV10) used 19 vCPU-minutes.", "Of these, the runs added for the analysis of the band edges (methods run: r²SCAN+rVV10) used 18 vCPU-minutes.", "A calculation may also rest on runs that weren't added for it."]}}